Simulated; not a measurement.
{"formula": "Zr3Co2Ru", "space_group": "P4/mmm", "property": "Bader charges", "method": {"name": "r²SCAN, with Bader's analysis of the density", "program": "our DFT code", "known_error": "In our tests on over 100 crystals, our DFT code's and VASP's mean charges of an element differed by 0.01 e in the median, and by about 0.3 e at most, in perchlorates, where our DFT code's match a calculation with all the electrons."}, "notes": ["Sites are numbered by element in the order of the structure's list, and are given only where an element's atoms differ by 0.05 e or more.", "A Bader charge is not an oxidation state: in a salt it's usually smaller, and in an alloy it also counts how the atoms share the space.", "Our own script averages the atoms' charges, and gives any maximum of the density on a bond between two like atoms of a non-metal or metalloid to those atoms.", "Electrons between the atoms, as in an electride, count as an atom's unless the density has a maximum there.", "The remaining notes are on the crystal's structure and ground state.", "r²SCAN puts the magnetic metals Cr, Fe and Co too low in energy beside many of their compounds, so one that has been made can seem unstable, most of all where that element is among its competing phases.", "r²SCAN can give a metal moments that are too large, or that the real one lacks, and can choose the wrong order."], "values": {"mean_charges_e": {"Zr": 1.41, "Co": -1.3, "Ru": -1.63}, "charges_of_unlike_sites_e": {"Zr1": 1.35, "Zr2": 1.44}, "mean_basin_volumes_Å3": {"Zr": 14.0, "Co": 18.5, "Ru": 21.8}}, "structure": {"cell": {"a": 3.223, "c": 9.71}, "sites": [["Zr", "1a", 0, 0, 0], ["Zr", "2g", 0, 0, 0.3303], ["Co", "2h", 0.5, 0.5, 0.1663], ["Ru", "1d", 0.5, 0.5, 0.5]], "relaxed_in": "r²SCAN", "starting_structure": "a calculated one from the Alexandria database"}, "ground_state": {"method": "r²SCAN", "program": "our DFT code", "energy_above_hull_meV_per_atom": 6, "magnetic_order": "ferromagnetic"}, "run_times": {"this_property": ["Our DFT code, r²SCAN single point with Bader charges (6 atoms, 1,024 k-points, spin-polarised): 63 s on 4 vCPUs (AMD EPYC)."]}}